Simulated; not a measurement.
{"formula": "Ca2Mg2Zn", "space_group": "C2/c", "property": "Bader charges", "method": {"name": "r²SCAN, with Bader's analysis of the density", "program": "our DFT code", "known_error": "In our tests on over 100 crystals, our DFT code's and VASP's mean charges of an element differed by 0.01 e in the median, and by about 0.3 e at most, in perchlorates, where our DFT code's match a calculation with all the electrons."}, "notes": ["A Bader charge is not an oxidation state: in a salt it's usually smaller, and in an alloy it also counts how the atoms share the space.", "Our own script averages the atoms' charges, and gives any maximum of the density on a bond between two like atoms of a non-metal or metalloid to those atoms.", "Electrons between the atoms, as in an electride, count as an atom's unless the density has a maximum there."], "values": {"mean_charges_e": {"Ca": 1.26, "Mg": 0.08, "Zn": -2.68}, "mean_basin_volumes_Å3": {"Ca": 17.8, "Mg": 25.9, "Zn": 49.8}}, "structure": {"cell": {"a": 11.239, "b": 6.733, "c": 7.669, "beta": 109.09}, "sites": [["Ca", "8f", 0.1601, 0.0905, 0.1392], ["Mg", "8f", 0.0986, 0.3833, 0.4609], ["Zn", "4e", 0, 0.7291, 0.25]], "relaxed_in": "r²SCAN", "starting_structure": "a calculated one from the Alexandria database"}, "ground_state": {"method": "r²SCAN", "program": "our DFT code", "energy_above_hull_meV_per_atom": 59, "magnetic_order": "none"}, "run_times": {"this_property": ["Our DFT code, r²SCAN single point with Bader charges (10 atoms, 384 k-points): 22 s on 16 vCPUs (AMD EPYC)."]}}